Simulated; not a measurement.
{"property": "migration barrier of a dopant or an impurity", "host": "CoSi2", "host_structure": "fluorite-type", "guest": "Zr", "defect": "Zr on a site of Co, paired with a vacancy of Co", "definition": "The highest point of the lowest path that was found on which the guest can travel without end in at least one direction, counted from the defect's lowest form (a form is a relaxed local minimum). As for diffusion in equilibrium, the path needn't pass through that form, though a guest that starts there has to get out of it first. In r²SCAN that form isn't the plain pair here, but the same atoms rearranged: Zr 0.6 Å from a site of Si, with a site of Co empty 2.3 Å from its own, and a host atom on another element's site. Only paths on which the vacancy stays within 5.2 Å of the guest's site count, so the path has any way that the vacancy needs round the guest as well as their exchange. At most one host atom may be on a site of another element, and it has to stay near the guest. It leaves out the energy to form the vacancy.", "method": "Plane-wave PAW DFT in our DFT code, on the host's r²SCAN lattice, with the supercell fixed and all atoms free. Forms were relaxed from many starts and joined by climbing-image elastic bands, in r²SCAN at 420 eV, in 96 sites with 2×2×2 k-points. In all it took 67 relaxations and 82 bands in r²SCAN. r²SCAN's barrier is from single points on the deciding structures, at 520 eV with 5×5×5 k-points. It has no spin polarisation. There is no zero-point, thermal, spin–orbit or added dispersion term.", "known_errors": "r²SCAN missed 10 measured activation energies of solutes in Cu and Al by 0.23 eV on average (at worst 0.56 too low). No other host was checked. The search can miss a lower form or path. A second one, with other random starts and twice the effort, moved 3 of 97 barriers by over 0.1 eV. VASP, on the same structures, came within 0.02 eV of 18 r²SCAN barriers of closed-shell defects in hosts with a gap, on average, and 0.11 at worst.", "migration_barrier_eV": {"r2SCAN": 2.46}, "r2SCAN_barrier_is_for_travel": "in all three dimensions", "directions": {"about": "These are r²SCAN's as relaxed, and those by extent count from form A. Directions and planes are in the conventional cell, and stand for their equivalents, which together may span more dimensions than one path does. All but the lowest had a lighter search, and so are upper bounds.", "r2SCAN_barriers_by_extent_of_travel_eV": {"in all three dimensions": 2.54}, "r2SCAN_top_of_the_lowest_path_over_the_lowest_pair_with_no_antisite_eV": 1.72}, "path": {"about": "Structures and energies here are r²SCAN's as relaxed, before the final single points, and energies count from form A. A letter stands for all of a form's copies by symmetry, and a hop may be taken either way. Up to five of the lowest forms are listed, with those on the path. Other atoms than those named may lie well off their sites.", "forms": {"A": {"r2SCAN_energy_eV": 0.0, "is": "Zr 0.6 Å from a site of Si, with a site of Co empty 2.3 Å from its own, and a host atom on another element's site. Nearest to the guest are 2 Co at 2.54 Å, 4 Si at 2.61 to 2.65 Å and 4 Si at 2.92 to 3.17 Å."}, "B": {"r2SCAN_energy_eV": 0.82, "is": "Zr between the sites, which leaves two sites empty, 3.8 Å apart. Nearest to the guest are 8 Si at 2.52 to 2.74 Å and 5 Co at 2.59 to 2.74 Å."}, "C": {"r2SCAN_energy_eV": 0.87, "is": "Zr between the sites, which leaves two sites empty, 3.8 Å apart. Nearest to the guest are 4 Si at 2.44 to 2.54 Å, 4 Si at 2.84 to 2.99 Å and 2 Co at 2.94 Å."}, "D": {"r2SCAN_energy_eV": 1.09, "is": "Zr 0.7 Å from a site of Co, with a site of Co empty 3.8 Å from its own. Nearest to the guest are 8 Si at 2.53 to 2.84 Å."}, "E": {"r2SCAN_energy_eV": 1.23, "is": "Zr 0.7 Å from a site of Co, with a site of Co empty 3.8 Å from its own. Nearest to the guest are 8 Si at 2.48 to 2.86 Å and 1 Co at 3.05 Å."}, "F": {"r2SCAN_energy_eV": 1.5, "is": "Zr between the sites, which leaves two sites empty, 3.8 Å apart. Nearest to the guest are 8 Si at 2.50 to 2.54 Å and at least 4 Co at 2.62 to 2.64 Å."}, "G": {"r2SCAN_energy_eV": 1.73, "is": "Zr between the sites, which leaves two sites empty, 2.3 Å apart, and a host atom on another element's site. Nearest to the guest are 5 Si at 2.61 to 2.79 Å, 3 Co at 3.08 to 3.24 Å and 1 Si at 3.13 Å."}, "H": {"r2SCAN_energy_eV": 1.77, "is": "Zr 0.8 Å from a site of Si, with a site of Co empty 2.3 Å from its own, and a host atom on another element's site. Nearest to the guest are 4 Si at 2.48 to 2.71 Å, 2 Co at 2.68 to 2.88 Å and 3 Si at 3.03 to 3.10 Å."}}, "hops": [{"hop": 1, "between": ["C", "A"], "largest_moves": "Si by 1.5 Å and Zr by 1.2 Å", "r2SCAN_energies_along_it_eV": [0.87, 0.94, 0.75, 0.47, 0.18, 0.0]}, {"hop": 2, "between": ["C", "F"], "largest_moves": "Zr by 2.7 Å", "r2SCAN_energies_along_it_eV": [0.87, 0.99, 1.23, 1.2, 1.62, 2.11, 2.47, 1.68, 1.5]}, {"hop": 3, "between": ["A", "G"], "largest_moves": "Si by 2.3 Å, Co by 2.1 Å and Zr by 1.1 Å", "r2SCAN_energies_along_it_eV": [0.0, 0.46, 0.99, 1.84, 2.54, 2.44, 2.35, 1.93, 1.73], "is_the_highest": true}, {"hop": 4, "between": ["G", "H"], "largest_moves": "Si by 2.4 Å and Zr by 0.9 Å", "r2SCAN_energies_along_it_eV": [1.73, 1.76, 2.03, 2.38, 2.25, 1.99, 1.86, 1.77]}, {"hop": 5, "between": ["H", "H"], "largest_moves": "Si by 2.1 Å and Si by 2.1 Å", "r2SCAN_energies_along_it_eV": [1.77, 1.93, 2.28, 2.3, 2.3, 2.28, 2.16, 1.82, 1.77]}], "a_sequence_of_hops_that_repeats": [1, 2, 2, 1, 3, 4, 5, 4, 3], "at_the_highest_saddle": "Nearest to the guest are 5 Si at 2.54 to 2.70 Å, 1 Co at 2.56 Å, 3 Si at 2.92 to 2.98 Å and 1 Co at 3.14 Å."}, "r2SCAN_as_relaxed_by_sites_in_the_supercell_eV": {"96": 2.54}, "structures": {"about": "The cells are the host's r²SCAN ones. The atoms are those within 4.5 Å of the guest, in Å from it, as r²SCAN relaxed them. The saddle needn't lie beside the lowest form.", "space_group": "Fm-3m (225)", "conventional_cell_ang": [[5.315, 0.0, 0.0], [0.0, 5.315, 0.0], [0.0, 0.0, 5.315]], "supercell_ang": [[0.0, -10.63, 0.0], [-10.63, 0.0, 0.0], [0.0, 0.0, -10.63]], "lowest_form": ["Zr 0.00 0.00 0.00", "Co -1.68 -1.05 -1.59", "Co 1.05 1.68 -1.59", "Si -0.47 -2.54 -0.36", "Si 2.54 0.47 -0.36", "Si -1.69 1.69 1.09", "Si -0.34 0.34 2.60", "Si -0.36 0.36 -2.88", "Si -3.04 0.26 -0.34", "Si -0.26 3.04 -0.34", "Si 2.23 -2.23 -0.30", "Si 2.26 0.41 2.32", "Si -0.41 -2.27 2.32", "Si -0.37 -2.32 -2.97", "Si 2.32 0.37 -2.97", "Si -3.07 -2.34 -0.27", "Si 2.34 3.07 -0.27", "Si 2.27 -2.27 2.36", "Si -3.14 0.28 2.52", "Si -0.28 3.14 2.52", "Co 3.65 -0.97 -1.61", "Co 0.97 -3.65 -1.61", "Co -1.72 -3.67 1.08", "Co 3.67 1.72 1.08", "Si -0.32 3.01 -2.93", "Si -3.01 0.32 -2.93", "Co 0.97 1.70 3.73", "Co -1.70 -0.97 3.74", "Si 2.31 -2.31 -2.93", "Si -3.11 3.11 -0.34", "Co 0.97 -0.97 -4.25"], "highest_saddle": ["Zr 0.00 0.00 0.00", "Si 1.34 1.65 -1.39", "Co -0.94 1.80 -1.55", "Si -1.48 -1.99 -0.66", "Si 1.62 -1.94 -0.63", "Si -1.18 0.80 2.22", "Si 1.44 0.89 2.11", "Si -2.20 1.88 0.41", "Si -1.24 -1.79 1.96", "Si 1.42 -1.76 1.95", "Co -2.48 -0.40 -1.89", "Co 2.58 -0.32 -1.88", "Co 2.58 2.12 0.57", "Co 0.09 -3.04 -1.90", "Si -1.28 0.75 -3.43", "Si 1.54 0.79 -3.54", "Si -1.14 3.75 -0.63", "Si -1.23 -1.79 -3.32", "Si 1.40 -1.78 -3.31", "Co 0.07 2.23 3.40", "Si 1.55 3.79 -0.51", "Si -4.00 0.80 -0.71", "Si 4.08 0.88 -0.63", "Co -2.66 -3.19 0.74", "Co -2.58 -0.48 3.36", "Co 2.85 -3.16 0.73", "Si -1.19 3.59 2.08", "Si 1.42 3.54 2.07", "Co 2.76 -0.47 3.33", "Si -3.93 -1.80 -0.63", "Si 4.09 -1.75 -0.64", "Si -3.92 0.80 2.06"]}, "warnings_in_any_run_including_those_set_aside": {"cutoff_below_recommended": "The cutoff of 420 eV is below the recommended 500 eV.", "neb_electronic_states": "The barrier may be based on energies from two different electronic states.", "neb_end_point": "The last end point is at least 0.775 eV higher than another geometry on the same side of the energy maximum, so the barrier from this end point is underestimated.", "barrier_in_doubt": "The path is highest at an end point, so it has no barrier, to the accuracy of force_tolerance."}, "run_times": ["a stretch of the search, which is many r²SCAN relaxations and elastic bands, in our DFT code, 7 runs (95 atoms): 561 to 6,579 s each on 16 vCPUs (AMD EPYC).", "r²SCAN single point, at the higher cutoff and on the finer mesh, in our DFT code, 4 runs (95 atoms): 363 to 406 s each on 16 vCPUs (AMD EPYC)."]}